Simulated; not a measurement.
{"material": "amorphous SiO₂/largely crystalline HfO₂ with an oxide layer of 50% Dy and 50% Nd", "family": "dipole layers between amorphous silica and largely crystalline hafnia", "design": {"dopant": "Dy", "codopant": "Nd", "share": 50}, "added_cations_1e14_per_cm2": {"Dy": 3.63, "Nd": 3.63}, "method": "Learned potentials made this structure. NEP89 quenched the two films, and PET-MAD relaxed them, and then, with every mass set to 25 u, melted the middle of the stack at 5000 K, held it at 3200 K for 4.5 ps, cooled it to 1400 K in 9 ps and then to 100 K, and relaxed it. r²SCAN in our DFT code at 500 eV (PAW, Γ point, dipole correction) then relaxed it for up to 12 steps, towards 0.12 eV/Å. Atoms tagged 0 stayed where the potentials put them, and those tagged 2 moved as one body. The undoped stacks' and crystalline oxides' values were calculated beforehand in our DFT code, with the same PAW files. A threshold shift is the vacuum step of a blank, which is the same stack with a layer of HfO₂, less this stack's. The learned potential is poor for open 4f shells, so it melted Y in place of Dy, and only the DFT relaxation tells the two apart. There Dy is trivalent, with its 4f electrons held in the core, so their levels are left out of the gap. The learned potential is poor for open 4f shells, so it melted La in place of Nd, and only the DFT relaxation tells the two apart. There Nd is trivalent, with its 4f electrons held in the core, so their levels are left out of the gap.", "check_against_measurements": "This method missed its check: for six elements, differences between mean shifts were 0.32 V off, where 0.25 was allowed and predicting no change gives 0.44. That supports a large change's direction, and not its size. The other quantities are unchecked. Measured with Dy alone, in other stacks: about −0.25 V from a 1 nm cap, of which an unknown share reached the interface (Van Elshocht et al., Journal of Vacuum Science and Technology B 27, 209, 2009). No measured shift was compared for Nd.", "limits": "There is no silicon channel, gate metal or fixed charge, and the layer was put at the interface by hand. The potentials have no explicit long-range electrostatics. PET-MAD's energies favour large dipoles more than r²SCAN's do, so it probably exaggerates differences between layers. The slab's free faces can set its gap. The melt's height is fixed by an assumed volume for each oxide, which the added thickness mostly repeats.", "note": "This is one small glass. Its step scatters from glass to glass by 0.6 to 1.2 V, depending on the layer, so only the mean of many is a prediction. A state's shares are as our DFT code divides it among the atoms, and another division would give other shares.", "caution": "Some of these results are doubtful; see the notes after them.", "zero_of_the_shifts": "The blank only adds HfO₂ to HfO₂, which should shift nothing, yet its vacuum step lies 0.26 ± 0.05 V from that of the stack with no layer, for an unknown cause. So the zero of these shifts is unsure by about that much, and those from the blank were mostly more negative than the measured ones.", "threshold_shift_of_all_cells_V": {"mean": -0.592, "standard_error": 0.069, "cells": 128, "mean_from_the_stack_with_no_layer": -0.327}, "r2SCAN": {"vacuum_step_hafnia_less_silica_eV": 0.298, "slab_gap_eV": 3.537, "highest_filled_state_shares": {"O": 0.96, "Si": 0.0, "Hf": 0.04, "Dy": 0.0, "Nd": 0.0}, "lowest_empty_state_shares": {"O": 0.58, "Si": 0.11, "Hf": 0.01, "Dy": 0.01, "Nd": 0.29}, "threshold_shift_V": -2.684, "largest_force_left_eV_per_angstrom": 0.105, "dopants": {"Dy": {"effective_coordination_number": 6.11, "oxygen_bond_angstrom": 2.307, "share_of_its_oxygens_on_Si": 0.5, "share_of_its_oxygens_on_Hf": 0.62}, "Nd": {"effective_coordination_number": 5.56, "oxygen_bond_angstrom": 2.424, "share_of_its_oxygens_on_Si": 0.58, "share_of_its_oxygens_on_Hf": 0.42}}, "Si_O_Si_bridges": 40, "oxygens_on_one_Si": 16, "O_O_bonds": 0}, "structure_from_the_learned_potentials": {"cell_angstrom": [10.5, 10.5, 30.0], "elements": "O Si Si Si O O O Si O O O Si Si O Si O Si Si Si O Si O O Si O O O Si Si O O O O O Si O O Si O O Si O O O O Si O O Si O O O O Si O Si O O O Si Si O O Si O O O O O O O O Hf O O Hf O O O O Hf O O Hf Hf O Hf O O O Hf O Hf O O O O O Hf O Hf O O O Hf O O Hf O O Hf Hf O O Hf O O O O Hf Hf O O O O Hf O Hf O O Hf O O O Hf O O O Hf O Hf O O Hf Dy Dy O O Dy O O Nd Nd Dy O Nd O O O O O Nd O O", "tags": "11100011111001000110111001011001110001011000001100101011000001110010000121212211121221122211111221212111221211112122221122111122221211222222112111111111111111111111", "positions_angstrom": [[0.058, 9.436, 12.987], [4.2, 4.322, 11.785], [6.731, 6.916, 9.407], [1.159, 3.825, 6.285], [6.919, 7.622, 6.3], [6.469, 1.469, 6.522], [9.976, 4.365, 10.262], [8.352, 4.368, 10.619], [3.935, 3.275, 18.829], [7.021, 10.367, 18.639], [3.763, 0.731, 11.308], [8.874, 3.632, 6.61], [10.361, 4.846, 8.785], [8.164, 3.638, 15.062], [3.841, 4.795, 6.088], [1.033, 4.197, 7.871], [7.846, 0.888, 7.199], [8.186, 1.206, 10.296], [3.262, 9.938, 10.493], [4.77, 3.497, 5.689], [8.874, 6.115, 12.893], [9.468, 5.097, 17.155], [1.632, 9.946, 10.688], [8.081, 8.376, 7.184], [1.217, 0.791, 8.521], [8.289, 4.746, 12.184], [1.856, 8.238, 7.702], [3.304, 1.562, 12.695], [0.459, 10.488, 9.684], [8.982, 2.022, 6.903], [10.392, 9.069, 9.154], [5.5, 4.285, 12.72], [3.586, 8.467, 11.151], [5.21, 7.793, 13.198], [2.26, 1.358, 7.419], [3.602, 4.779, 7.688], [3.718, 9.927, 8.912], [9.949, 1.081, 15.55], [2.317, 4.683, 5.496], [7.883, 2.836, 10.379], [1.262, 10.134, 13.844], [7.567, 8.204, 8.744], [1.594, 2.268, 6.27], [10.159, 4.002, 5.658], [4.715, 6.122, 5.767], [6.066, 3.047, 6.573], [5.947, 7.366, 10.75], [7.511, 0.519, 11.58], [0.318, 7.854, 8.178], [0.245, 6.421, 8.951], [6.476, 10.014, 14.626], [8.157, 9.908, 6.643], [2.408, 8.989, 13.851], [4.162, 3.597, 8.63], [5.2, 3.858, 15.685], [4.673, 7.382, 11.76], [7.372, 3.883, 6.048], [3.384, 2.216, 8.231], [7.768, 0.681, 8.785], [3.17, 9.232, 7.536], [5.41, 7.195, 6.777], [4.238, 4.002, 10.18], [7.558, 5.569, 9.822], [3.017, 10.15, 17.8], [5.585, 6.609, 8.292], [2.811, 0.039, 6.642], [9.817, 0.886, 10.357], [9.612, 7.793, 7.057], [8.996, 4.578, 7.933], [4.389, 8.449, 6.845], [5.712, 3.369, 8.144], [3.741, 5.969, 11.819], [4.272, 0.055, 24.075], [1.948, 6.59, 18.519], [5.744, 0.056, 22.69], [7.025, 3.672, 16.688], [2.979, 8.812, 24.447], [8.264, 7.054, 22.496], [1.865, 4.841, 16.198], [1.637, 8.871, 20.806], [7.274, 10.338, 16.552], [8.267, 3.555, 22.497], [2.506, 8.799, 17.028], [4.272, 3.555, 24.078], [6.856, 5.308, 22.982], [1.562, 0.19, 18.416], [2.298, 6.78, 16.484], [5.739, 7.056, 22.688], [0.173, 1.805, 24.498], [0.172, 8.806, 24.501], [8.077, 0.164, 20.31], [7.653, 3.442, 18.55], [0.295, 5.337, 18.673], [9.596, 1.627, 20.341], [1.972, 5.37, 20.807], [3.018, 0.056, 22.49], [5.42, 8.804, 24.503], [6.832, 5.738, 16.415], [9.524, 3.555, 24.078], [1.222, 3.602, 18.801], [1.605, 5.31, 22.976], [9.633, 7.174, 18.729], [7.048, 1.838, 20.883], [6.645, 1.706, 16.253], [1.609, 1.807, 22.975], [0.488, 7.058, 22.685], [9.699, 9.664, 19.576], [6.859, 1.805, 22.983], [7.136, 8.758, 20.775], [1.826, 1.795, 20.881], [5.712, 8.731, 18.956], [8.234, 6.815, 20.344], [5.744, 3.556, 22.691], [9.598, 5.1, 20.243], [1.608, 8.808, 22.974], [0.493, 0.057, 22.684], [0.17, 5.307, 24.501], [5.417, 5.307, 24.504], [10.382, 5.749, 13.458], [8.324, 3.389, 20.362], [9.522, 7.056, 24.078], [8.27, 0.049, 22.498], [7.153, 5.242, 20.863], [0.332, 2.41, 15.576], [7.106, 7.156, 18.692], [0.751, 0.211, 20.253], [3.016, 3.558, 22.494], [9.527, 0.053, 24.077], [8.23, 5.308, 24.452], [8.233, 1.808, 24.453], [2.737, 7.219, 20.337], [2.976, 5.312, 24.447], [3.59, 0.557, 16.597], [3.979, 6.972, 15.417], [6.857, 8.806, 22.981], [3.012, 7.065, 22.492], [0.491, 3.558, 22.686], [2.98, 1.808, 24.446], [4.269, 7.057, 24.076], [5.42, 1.805, 24.504], [2.618, 3.487, 20.197], [4.005, 9.843, 19.02], [8.23, 8.805, 24.454], [8.305, 6.841, 17.099], [0.052, 9.13, 17.333], [5.674, 5.821, 14.559], [5.716, 8.946, 16.942], [3.151, 3.173, 12.342], [4.414, 9.238, 15.062], [8.807, 0.818, 14.419], [1.839, 1.024, 13.201], [3.27, 2.934, 16.702], [1.066, 7.518, 12.304], [10.329, 4.444, 15.273], [8.538, 8.649, 16.327], [6.683, 2.072, 13.853], [4.551, 7.312, 19.818], [0.453, 7.279, 16.069], [7.81, 6.685, 13.957], [9.252, 7.342, 11.875], [0.633, 10.386, 15.336], [8.108, 9.241, 13.153], [9.297, 0.567, 16.954], [4.416, 1.262, 13.799]]}, "structure_after_r2SCAN": {"cell_angstrom": [10.5, 10.5, 30.0], "elements": "O Si Si Si O O O Si O O O Si Si O Si O Si Si Si O Si O O Si O O O Si Si O O O O O Si O O Si O O Si O O O O Si O O Si O O O O Si O Si O O O Si Si O O Si O O O O O O O O Hf O O Hf O O O O Hf O O Hf Hf O Hf O O O Hf O Hf O O O O O Hf O Hf O O O Hf O O Hf O O Hf Hf O O Hf O O O O Hf Hf O O O O Hf O Hf O O Hf O O O Hf O O O Hf O Hf O O Hf Dy Dy O O Dy O O Nd Nd Dy O Nd O O O O O Nd O O", "tags": "11100011111001000110111001011001110001011000001100101011000001110010000121212211121221122211111221212111221211112122221122111122221211222222112111111111111111111111", "positions_angstrom": [[-0.026, 9.569, 12.812], [4.221, 4.371, 11.756], [6.746, 6.912, 9.391], [1.159, 3.825, 6.285], [6.919, 7.622, 6.3], [6.469, 1.469, 6.522], [9.981, 4.358, 10.255], [8.355, 4.394, 10.619], [4.13, 3.443, 18.546], [6.959, 10.547, 18.358], [3.722, 0.832, 11.2], [8.874, 3.632, 6.61], [10.361, 4.846, 8.785], [8.035, 3.776, 14.838], [3.841, 4.795, 6.088], [1.033, 4.197, 7.871], [7.846, 0.888, 7.199], [8.18, 1.218, 10.302], [3.267, 9.974, 10.48], [4.77, 3.497, 5.689], [8.954, 6.257, 12.777], [9.507, 5.222, 16.819], [1.634, 9.922, 10.655], [8.081, 8.376, 7.184], [1.217, 0.791, 8.521], [8.298, 4.88, 12.153], [1.856, 8.238, 7.702], [3.249, 1.651, 12.595], [0.447, 10.499, 9.681], [8.982, 2.022, 6.903], [10.392, 9.069, 9.154], [5.556, 4.234, 12.613], [3.615, 8.513, 11.14], [5.375, 7.931, 13.109], [2.26, 1.358, 7.419], [3.602, 4.779, 7.688], [3.718, 9.927, 8.912], [9.924, 1.222, 15.387], [2.317, 4.683, 5.496], [7.887, 2.856, 10.406], [1.189, 10.235, 13.664], [7.567, 8.204, 8.744], [1.594, 2.268, 6.27], [10.159, 4.002, 5.658], [4.715, 6.122, 5.767], [6.066, 3.047, 6.573], [5.963, 7.377, 10.706], [7.492, 0.541, 11.573], [0.318, 7.854, 8.178], [0.245, 6.421, 8.951], [6.431, 10.246, 14.394], [8.157, 9.908, 6.643], [2.321, 9.074, 13.631], [4.162, 3.597, 8.63], [5.037, 4.072, 15.554], [4.73, 7.454, 11.74], [7.372, 3.883, 6.048], [3.384, 2.216, 8.231], [7.768, 0.681, 8.785], [3.17, 9.232, 7.536], [5.41, 7.195, 6.777], [4.212, 4.056, 10.153], [7.565, 5.562, 9.776], [3.001, 10.23, 17.514], [5.585, 6.609, 8.292], [2.811, 0.039, 6.642], [9.815, 0.915, 10.33], [9.612, 7.793, 7.057], [8.996, 4.578, 7.933], [4.389, 8.449, 6.845], [5.712, 3.369, 8.144], [3.836, 6.028, 11.853], [4.444, 0.294, 23.685], [2.059, 6.878, 18.098], [5.916, 0.295, 22.3], [6.907, 3.828, 16.484], [3.151, 9.052, 24.058], [8.436, 7.294, 22.106], [1.718, 5.05, 15.972], [1.722, 9.082, 20.46], [7.236, 10.528, 16.323], [8.44, 3.794, 22.107], [2.477, 9.018, 16.543], [4.444, 3.795, 23.688], [7.028, 5.548, 22.592], [1.574, 0.3, 18.122], [2.206, 7.004, 16.063], [5.911, 7.296, 22.298], [0.345, 2.044, 24.108], [0.344, 9.046, 24.111], [8.131, 0.386, 19.95], [7.744, 3.576, 18.222], [0.463, 5.518, 18.204], [9.697, 1.833, 19.962], [2.156, 5.632, 20.394], [3.191, 0.296, 22.1], [5.592, 9.044, 24.113], [6.831, 5.894, 16.223], [9.696, 3.794, 23.688], [1.466, 3.806, 18.398], [1.778, 5.549, 22.586], [9.769, 7.374, 18.261], [7.173, 2.084, 20.513], [6.563, 1.873, 16.016], [1.781, 2.047, 22.585], [0.66, 7.298, 22.295], [9.749, 9.824, 19.305], [7.031, 2.045, 22.593], [7.233, 8.948, 20.406], [1.946, 2.02, 20.484], [5.813, 8.773, 18.651], [8.422, 7.046, 19.92], [5.916, 3.796, 22.301], [9.779, 5.293, 19.785], [1.78, 9.047, 22.584], [0.665, 0.297, 22.295], [0.343, 5.546, 24.111], [5.589, 5.546, 24.114], [10.51, 5.878, 13.171], [8.482, 3.622, 19.994], [9.694, 7.296, 23.688], [8.442, 0.289, 22.108], [7.348, 5.488, 20.457], [0.332, 2.532, 15.386], [7.308, 7.415, 18.259], [0.806, 0.424, 19.975], [3.189, 3.797, 22.104], [9.699, 0.293, 23.687], [8.402, 5.548, 24.062], [8.405, 2.047, 24.063], [2.925, 7.494, 19.915], [3.149, 5.551, 24.057], [3.656, 0.772, 16.49], [3.933, 7.097, 15.102], [7.03, 9.046, 22.591], [3.184, 7.305, 22.102], [0.664, 3.798, 22.296], [3.152, 2.048, 24.057], [4.441, 7.297, 23.686], [5.593, 2.045, 24.114], [2.808, 3.723, 19.885], [3.878, 9.591, 18.716], [8.402, 9.045, 24.064], [8.451, 6.996, 16.564], [0.025, 9.294, 17.136], [5.638, 5.9, 14.44], [5.706, 9.086, 16.64], [3.112, 3.273, 12.29], [4.405, 9.423, 14.842], [8.776, 0.971, 14.264], [1.762, 1.121, 13.011], [3.162, 3.115, 16.558], [1.022, 7.704, 12.093], [10.237, 4.498, 14.963], [8.512, 8.905, 15.892], [6.649, 2.108, 13.696], [4.78, 7.304, 19.546], [0.289, 7.459, 15.759], [8.074, 6.768, 14.037], [9.159, 7.487, 11.746], [0.585, 10.523, 15.147], [8.131, 9.308, 13.208], [9.266, 0.74, 16.792], [4.337, 1.302, 13.693]]}, "notes_on_the_results": {"known_limit": "Where our DFT code holds a lanthanide's 4f shell in the core, it uses pslibrary's PAW files with an added f projector. That projector was set by agreement with VASP, so a repeat in VASP isn't wholly independent. "}, "run_times": ["melt and quench of 2 cells with the learned potential PET-MAD, 64 runs (164 atoms): 3,372 to 6,911 s each on 4 vCPUs (AMD EPYC).", "r²SCAN relaxation in our DFT code, 128 runs (164 atoms): 130 to 1,704 s each on 16 vCPUs (AMD EPYC, Intel Xeon).", "HSE06 single point in our DFT code, 4 runs (164 atoms): 450 to 790 s each on 16 vCPUs (AMD EPYC)."]}